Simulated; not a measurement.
{"formula": "ZnH4C4O4", "space_group": "C2", "property": "elastic stiffness", "method": {"name": "r²SCAN, from the stresses under strains of about 1% with the atoms relaxed, at 0 K", "program": "dft", "known_error": "In our tests of r²SCAN on semiconductors and insulators without moments, the bulk modulus was typically 6% from the measured one (167 crystals), and the shear modulus 4%, mostly too high (57)."}, "notes": ["The constants are the independent ones, in Voigt's notation, with x along a and y in the plane of a and b.", "The first three moduli are a polycrystal's, as Hill's means of Reuss's and Voigt's bounds, and they give the sound speeds and the Debye temperature. The hydrostatic bulk modulus is a single crystal's, in the limit of zero pressure. The minimum conductivity is Cahill's estimate of what vibrations alone would carry in the same solid fully disordered, at high temperature, and isn't the crystal's.", "Cahill's estimate counts every atom, as if the stiff vibrations within a molecule carried heat like the rest, so it may be far too high.", "An elastically stable crystal can still have unstable vibrations.", "The remaining notes are on the crystal's structure and ground state.", "The gap in r²SCAN is typically 20 to 30% too narrow, by our tests."], "caution": "Some of these results are doubtful; see the notes after them.", "structure": {"cell": {"a": 7.554, "b": 6.092, "c": 6.262, "beta": 108.68}, "sites": [["Zn", "2a", 0, 0, 0], ["H", "4c", 0.1202, 0.3458, 0.683], ["H", "4c", 0.2057, 0.5069, 0.5085], ["C", "4c", 0.0963, 0.4992, 0.5873], ["C", "4c", 0.1301, 0.681, 0.759], ["O", "4c", 0.0042, 0.808, 0.2503], ["O", "4c", 0.2116, 0.2015, 0.0916]], "relaxed_in": "r²SCAN", "starting_structure": "a measured one from the Crystallography Open Database"}, "values": {"bulk_modulus_GPa": 22.2, "shear_modulus_GPa": 10.7, "young_modulus_GPa": 27.7, "poisson_ratio": 0.29, "elastically_stable": true, "elastic_constants_GPa": {"C11": 59.2, "C12": 23.8, "C13": 27.5, "C22": 19.7, "C23": 12.6, "C33": 44.5, "C44": 12.6, "C55": 20.6, "C66": 21.8, "C15": 22.4, "C25": 2.9, "C35": 16.0, "C46": 1.1}, "density_g_per_cm3": 2.21, "hydrostatic_bulk_modulus_GPa": 16.6, "bulk_modulus_bounds_GPa": [16.6, 27.9], "shear_modulus_bounds_GPa": [6.5, 15.0], "universal_anisotropy_index": 7.2, "bulk_over_shear_modulus": 2.07, "young_moduli_along_x_y_z_GPa": [12.7, 6.4, 26.4], "linear_compressibilities_along_x_y_z_per_TPa": [-4.19, 47.0, 17.3], "longitudinal_sound_speed_km_per_s": 4.07, "transverse_sound_speed_km_per_s": 2.2, "mean_sound_speed_km_per_s": 2.46, "debye_temperature_K": 334, "minimum_lattice_thermal_conductivity_W_per_m_K": 0.98}, "ground_state": {"method": "r²SCAN", "program": "dft", "energy_above_hull_meV_per_atom": 102, "magnetic_order": "none"}, "notes_on_the_results": {"notes": ["The crystal is so anisotropic that its polycrystal's moduli are only a rough guide."]}, "run_times": {"this_property": ["r²SCAN relaxation in a fixed cell for the elastic constants, 9 runs (13 atoms, 144 k-points): from 7 s (2 steps) to 20 s (7 steps) on 16 vCPUs, summing to 2.1 min."]}}